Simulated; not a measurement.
{"formula": "Y2Ag2SeS3", "space_group": "Cm", "property": "lattice thermal conductivity", "of": {"temperature_K": 600}, "method": {"name": "the phonons' Boltzmann equation with three-phonon, four-phonon and isotope scattering, and wave-like tunnelling between branches, on forces from r²SCAN", "program": "The DFT code, phono3py 4.13 and FourPhonon 1.3, with our own scripts for the force constants", "known_error": "In our tests near 300 K, some in PBEsol, crystals that were too anharmonic for this method or had imaginary modes came out at 0.3 to 4 times the measured value."}, "notes": ["Se and S are ordered here on sites with like surroundings, over which a real sample may mix them at random. The conductivity is the ordered model's. Scattering by disorder is left out, so the disordered alloy's may be several times lower, above all where it mixes unlike masses.", "Wavevectors q are in the reciprocal axes of the conventional cell.", "The remaining notes are on the crystal's structure and ground state.", "r²SCAN puts Cu's and Ag's filled d levels too high, so such a compound's gap is typically 0.6 to 1.1 eV too narrow, and can close."], "caution": "Some of these results are doubtful; see the notes after them.", "values": {"conductivity_W_per_m_K": null}, "structure": {"cell": {"a": 9.465, "b": 9.226, "c": 4.135, "beta": 90.85}, "sites": [["Ag", "4b", 0, 0.2493, 0], ["Y", "2a", 0.2401, 0, 0.7917], ["Y", "2a", 0.7544, 0, 0.2519], ["Se", "2a", 0.4501, 0, 0.3001], ["S", "2a", 0.0468, 0, 0.2802], ["S", "4b", 0.2482, 0.3004, 0.7555]], "relaxed_in": "r²SCAN", "starting_structure": "a calculated one from the Open Quantum Materials Database"}, "ground_state": {"method": "r²SCAN", "program": "dft", "energy_above_hull_meV_per_atom": 27, "magnetic_order": "none"}, "notes_on_the_results": {"notes": ["The conductivity isn't settled, since in displacements as large as thermal motion's at 600 K the cubic forces are 31.9% of the harmonic ones, and we trust force constants of the lattice at rest only up to 30%. The fitted force constants give no imaginary phonon.", "Its phonons' widths are on average 9.5% of their frequencies, where we trust this perturbation theory only up to 8%. The solution itself came to 0.87 W/(m K), as a mean over directions. That and the figures below may be far off, and count as no values. In our tests, crystals that were too anharmonic mostly came out at 0.4 to 0.9 times their measured conductivities, but CuI at 4 times. The force constants were fitted to the forces in 178 randomly displaced supercells, with Born charges found by perturbation theory with r²SCAN.", "By direction, the solution came to 0.89 W/(m K) along a, 0.90 along b and 0.83 along c, and its principal values are 0.81, 0.90 and 0.91. The lowest lies 26° from the normal to a and b.", "The heat capacity is 1.81 MJ/(m³ K). In displacements as large as classical thermal motion's, the cubic forces are 32% of the harmonic ones. The strongest bonds set that figure, which says little of a loosely held atom. Over all the modes, most of which carry little heat, the phonons' widths are on average 9.5% of their frequencies. Four-phonon collisions make 23% of the scattering of those that carry the heat.", "Half of the heat is carried by phonons below 34 cm⁻¹, and nine tenths below 129, in a spectrum that reaches 317. Half is carried by free paths of over 8.2 nm, in modes that hold 0.58% of the heat capacity. Half is carried by phonons that are faster than 2.0 km/s, and half by those that live longer than 4.2 ps. These medians follow whichever modes still carry the heat, so more scattering can raise them.", "By frequency, in steps of 20 cm⁻¹ from zero, the shares of the heat are 27, 29, 12, 6, 5, 10, 4, 3 and 2%, with 4% above 180. By branch, counted from the lowest at each wavevector, the first 6 carry 23, 25, 15, 7, 2 and 1%, and the other 18 together 28%.", "These are the 8 modes with the largest shares of the heat on this mesh of 1,274 wavevectors, each with its number of equivalent wavevectors, its frequency, speed and lifetime, and their joint share: branch 2 at q = (1/7, 0, 0), ×2, 12 cm⁻¹, 2.4 km/s, 68 ps, 3.7%; branch 1 at q = (0, 0, 1/13), ×2, 15 cm⁻¹, 2.3 km/s, 51 ps, 3.4%; branch 2 at q = (0, 1/7, 0), ×2, 13 cm⁻¹, 2.4 km/s, 59 ps, 3.2%; branch 2 at q = (0, 0, 1/13), ×2, 15 cm⁻¹, 2.3 km/s, 44 ps, 3.0%; branch 1 at q = (1/7, 1/7, 0), ×4, 17 cm⁻¹, 2.2 km/s, 28 ps, 2.4%; branch 3 at q = (0, 0, 1/13), ×2, 25 cm⁻¹, 3.8 km/s, 12 ps, 2.2%; branch 1 at q = (0, 1/7, 0), ×2, 11 cm⁻¹, 2.1 km/s, 47 ps, 2.1%; branch 1 at q = (1/7, 0, 0), ×2, 11 cm⁻¹, 2.2 km/s, 44 ps, 2.0%. The modes nearest Γ also stand for the longer waves that the mesh misses, so their shares, and those of the lowest frequencies, depend on the mesh. The four-phonon rates are sampled at random, so the lifetime and share of a mode that is scattered mostly that way can be far off.", "It would be 24% higher without four-phonon scattering, the same with one isotope of each element, and the same by relaxation times, which treat every collision as resisting the flow. Tunnelling between modes gives 29% of it, or 0.26 W/(m K), which is left out of the shares of the heat above. Our own correction for the longest sound waves, which phono3py's mesh samples poorly, gives 11% of the conductivity. In grains of 100 nm, whose walls scatter every phonon, it is 0.75 W/(m K), or 86% as much. That includes 0.26 W/(m K) of tunnelling, which was calculated again with the walls' scattering added to the modes' widths. Of the heat in those grains, tunnelling aside, half is carried below 46 cm⁻¹ and nine tenths below 141, and the lowest three branches carry 54%. With tunnelling, the conductivity within such a grain is 0.77 W/(m K) along a, 0.78 along b and 0.69 along c. Tunnelling isn't calculated again for the mean values without four-phonon scattering and with one isotope of each element, but is held at 0.26 W/(m K).", "By the fitted force constants, the lowest optical mode at Γ is 37 cm⁻¹, moving the atoms mostly along c, with 94% of its kinetic energy on Ag; and the lowest mode of the waves that double the cell, at q = (0, 0, 1/2), is 33 cm⁻¹, moving the atoms mostly along c, with 95% of its kinetic energy on Ag. Under 40 cm⁻¹ the fit can be off by tens of cm⁻¹, and can hide a weak instability. A mode can be low because its atoms are heavy, so these shares needn't show which atom is held most loosely.", "At 600 K its phonons are strongly damped. Heat then also shifts their frequencies, which is left out, and can change the value by a third or more.", "A separate calculation of its harmonic spectrum, by frozen waves, found no imaginary mode at its own wavevectors."]}, "run_times": {"this_property": ["Drawing of randomly displaced supercells: 2 s on 4 vCPUs (AMD EPYC).", "r²SCAN single point, 98 runs: from 8 s (40 atoms, 12 k-points) to 23 s (40 atoms, 3×3×3 k-mesh) on 16 vCPUs (AMD EPYC), summing to 20 min.", "r²SCAN single point, 84 runs: from 17 s (24 atoms, 12 k-points) to 34 s (32 atoms, 12 k-points) on 4 vCPUs (AMD EPYC), summing to 35 min.", "r²SCAN DFPT permittivity and Born charges with their ground state (8 atoms, 128 k-points, further k-points of its own for the field's response): 24 s on 16 vCPUs (AMD EPYC).", "phono3py and FourPhonon, phonon Boltzmann transport with three-phonon scattering and randomly sampled four-phonon processes, after a fit of force constants to given forces (8 atoms, 1,274 three-phonon q-points): 5.2 min on 16 vCPUs (Intel Xeon).", "Together these used 9.1 vCPU-hours."]}}